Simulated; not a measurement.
{"formula": "ZrSiO4", "space_group": "I4_1/amd", "property": "Seebeck coefficient against doping and temperature", "of": {"carriers": "holes"}, "method": {"name": "Boltzmann equation at a constant relaxation time, on r²SCAN's bands with spin–orbit coupling", "program": "The DFT code and BoltzTraP2 26.3.1", "known_error": "In our only tests with gaps over 1 eV in r²SCAN, on three oxides and TiCoSb, whose gaps reach 2.2 eV, it fell short of all 14 measured coefficients, typically by a third."}, "notes": ["BoltzTraP2 interpolated the bands from 167 k-points that symmetry leaves distinct, and misses further points near the edges by about 1 meV.", "Each mass is that of one parabolic band with as many holes and the same conductivity or Seebeck coefficient.", "The values without an axis are for grains of all orientations side by side.", "While one sign of carrier conducts, the coefficient depends on how the relaxation time changes with energy, and not on its length. The second set of values has scattering in proportion to the density of states, which in doped crystals missed measurements by more, nearly always falling short, and sometimes had the wrong sign.", "Doping only moves the Fermi level in the static crystal's bands, which is crude at 10²¹ per cm³. Phonon drag and polarons are left out, and whether the crystal can be so doped or so heated isn't calculated.", "The remaining notes are on the crystal's structure and ground state.", "The gap in r²SCAN is typically 20 to 30% too narrow, by our tests."], "structure": {"origin_choice": 2, "cell": {"a": 6.624, "c": 5.988}, "sites": [["Zr", "4a", 0, 0.75, 0.125], ["Si", "4b", 0, 0.25, 0.375], ["O", "16h", 0, 0.066, 0.1959]], "relaxed_in": "r²SCAN", "starting_structure": "a measured one from the Crystallography Open Database"}, "values": {"net_doping_per_cm3": [1e+18, 1e+19, 1e+20, 1e+21], "seebeck_coefficient_microvolt_per_K": {"300 K": [640, 442, 248, 95], "600 K": [751, 553, 357, 185], "900 K": [823, 625, 428, 243]}, "seebeck_coefficient_with_scattering_by_density_of_states_microvolt_per_K": {"300 K": [597, 400, 206, 42], "600 K": [677, 479, 282, 103], "900 K": [737, 539, 342, 158]}, "seebeck_coefficient_by_axis_microvolt_per_K": {"a": {"300 K": [634, 436, 242, 89], "600 K": [738, 540, 344, 172], "900 K": [807, 609, 412, 226]}, "c": {"300 K": [682, 484, 287, 119], "600 K": [804, 606, 409, 229], "900 K": [873, 675, 478, 285]}}, "conductivity_over_relaxation_time_1e18_per_ohm_m_s": {"300 K": [0.012, 0.12, 1.2, 11], "600 K": [0.011, 0.11, 1.1, 10], "900 K": [0.01, 0.1, 1.0, 9.8]}, "conductivity_over_relaxation_time_by_axis_1e18_per_ohm_m_s": {"a": {"300 K": [0.015, 0.15, 1.5, 13], "600 K": [0.013, 0.13, 1.3, 12], "900 K": [0.011, 0.11, 1.1, 11]}, "c": {"300 K": [0.0047, 0.047, 0.5, 6.5], "600 K": [0.0063, 0.063, 0.64, 7.2], "900 K": [0.0076, 0.076, 0.76, 8.1]}}, "fermi_level_below_the_valence_band_top_eV": {"300 K": [-0.13, -0.07, -0.01, 0.1], "600 K": [-0.32, -0.2, -0.08, 0.07], "900 K": [-0.53, -0.36, -0.18, 0.02]}, "conductivity_mass_in_electron_masses": {"300 K": [2.4, 2.4, 2.4, 2.6], "600 K": [2.6, 2.6, 2.6, 2.7], "900 K": [2.8, 2.8, 2.8, 2.9]}, "seebeck_mass_in_electron_masses": {"300 K": [3.1, 3.1, 3.1, 3.4], "600 K": [3.7, 3.7, 3.7, 4.2], "900 K": [4.3, 4.3, 4.3, 4.6]}, "highest_power_factor_over_relaxation_time_1e10_W_per_m_K2_s": {"300 K": 9.8, "600 K": 35, "900 K": 58}, "doping_at_that_power_factor_per_cm3": {"300 K": 1e+21, "600 K": 1e+21, "900 K": 1e+21}, "seebeck_coefficient_at_that_power_factor_microvolt_per_K": {"300 K": 95, "600 K": 185, "900 K": 243}, "with_a_coefficient_of_at_least_100_microvolt_per_K": {"highest_power_factor_over_relaxation_time_1e10_W_per_m_K2_s": {"300 K": 9.6}, "doping_at_that_power_factor_per_cm3": {"300 K": 9e+20}, "seebeck_coefficient_at_that_power_factor_microvolt_per_K": {"300 K": 101}}, "gap_of_these_bands_eV": 5.24}, "ground_state": {"method": "r²SCAN", "program": "dft", "energy_above_hull_meV_per_atom": 0, "magnetic_order": "none"}, "notes_on_the_results": {"notes": ["The bands have a gap of 5.24 eV, against a gap of 5.24 eV without spin–orbit coupling.", "Within 0.3 eV of their top, the valence bands have maxima at Γ (one valley), at a point near k = (0.29, 0, 0.43) (2 valleys, 0.24 eV lower) and at a point near k = (0, 0, 0.4) (2 valleys, 0.28 eV lower). Here k is in the reciprocal axes of the conventional cell. Valleys with a barrier of under 15 meV between them count as one.", "The highest power factor is sought among the dopings of 10¹⁷ to 10²¹ per cm³ that give the coefficient the carriers' own sign, and leave the Fermi level within 0.5 eV of the gap. At 300, 600 and 900 K it is still rising at one of those limits. At 300 K its coefficient is under 100 μV/K in size, so the carriers' own conduction of heat would leave a poor thermoelectric."]}, "run_times": {"this_property": ["r²SCAN+SOC single point with band energies, 2 runs (12 atoms, 4×4×4 k-mesh): 19 s (bands at 40 k-points) and 48 s (bands at 157 k-points) on 16 vCPUs (AMD EPYC).", "r²SCAN+SOC single point with band energies (12 atoms, 4×4×4 k-mesh, bands at 10 k-points): 30 s on 4 vCPUs (AMD EPYC).", "BoltzTraP2, band interpolation and Boltzmann transport (12 atoms, 14 bands, 167 irreducible k-points): 13 s on 4 vCPUs (AMD EPYC).", "BoltzTraP2, band interpolation and search for valleys (12 atoms, 14 bands, 167 irreducible k-points): 4 s on 4 vCPUs (AMD EPYC).", "Together these used 21 vCPU-minutes."]}}